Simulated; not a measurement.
{"formula": "Ge2VO6", "space_group": "P2_1/c", "property": "effective masses", "method": {"name": "r²SCAN+U without spin–orbit coupling or phonons, as the bare bands' conductivity masses, averaged over each edge's carriers at 300 K", "program": "The DFT code and BoltzTraP2 26.3.1"}, "notes": ["A carrier's mass is the harmonic mean over directions.", "The distance to the next band is the least at one k-point, among the states within 0.1 eV of the edge.", "A density-of-states mass is that of one band with both spins which would hold as many carriers.", "The moments are held in their order, which a real crystal may have lost at 300 K. Another order, even of nearly the same energy, can halve or double a heavy mass.", "Values are capped at 50 mₑ. A heavier mass is only rough, and the interpolation's noise can make it far too light.", "These masses can depend strongly on the U, and with the same U two codes differed by a quarter in one of our tests. Real carriers in such a crystal may hop as small polarons, which are left out.", "Coordinates of k are in the reciprocal axes of the conventional cell.", "The remaining notes are on the crystal's structure and ground state.", "r²SCAN+U can choose the wrong magnetic order, or give one to a crystal that really has none.", "A U can give moments to a compound with one d electron that really has none, as it does the metal SrVO₃, and VO₂, whose ions really pair."], "caution": "Some of these results are doubtful; see the notes after them.", "structure": {"cell": {"a": 9.551, "b": 8.734, "c": 5.505, "beta": 103.31}, "sites": [["Ge", "4e", 0.0431, 0.164, 0.286], ["Ge", "4e", 0.4528, 0.1594, 0.6833], ["V", "4e", 0.2496, 0.6504, 0.9988], ["O", "4e", 0.1122, 0.5212, 0.8649], ["O", "4e", 0.1114, 0.2113, 0.0305], ["O", "4e", 0.1452, 0.6737, 0.2857], ["O", "4e", 0.3562, 0.68, 0.7452], ["O", "4e", 0.3788, 0.2445, 0.3986], ["O", "4e", 0.3956, 0.529, 0.181]], "relaxed_in": "r²SCAN+U (U = 1 eV on V)", "starting_structure": "a calculated one from the Alexandria database"}, "values": {"electron_mass_mₑ": 4.4, "electron_masses_by_direction_mₑ": {"along b": 2.6, "along c": 5.0, "normal to the bc plane": 11}, "electron_density_of_states_mass_mₑ": 4.0, "effective_density_of_conduction_states_at_300_K_per_cm3": 2e+20, "conduction_bottom_at": "near k = (0, 0.33, 0)", "distance_to_the_next_conduction_band_of_its_spin_eV": 0.0, "distance_to_the_conduction_bottom_of_the_other_spin_eV": 0.71, "hole_mass_mₑ": 9.3, "hole_masses_by_direction_mₑ": {"along c": 4.6, "along b": 10, "normal to the bc plane": "over 50"}, "hole_density_of_states_mass_mₑ": 5.6, "effective_density_of_valence_states_at_300_K_per_cm3": 3.3e+20, "valence_top_at": "Γ", "distance_to_the_next_valence_band_of_its_spin_eV": 0.0, "distance_to_the_valence_top_of_the_other_spin_eV": 1.5}, "ground_state": {"method": "r²SCAN+U", "program": "dft", "energy_above_hull_meV_per_atom": 95, "magnetic_order": "ferromagnetic", "kind_of_order_is_decided_in_this_method": false}, "notes_on_the_results": {"notes": ["Holes, whose edge lies at Γ: 4.62 mₑ along c, 10.3 along b and 99 normal to the bc plane, with a harmonic mean of 9.27. Their density-of-states mass, that of one band with both spins which would hold as many carriers as all their valleys do, is 5.61 mₑ. At the edge's own wavevector, the next band of its spin lies 0.21 eV lower. Among the states within 0.1 eV of the edge, that vertical distance falls to zero. The other spin's edge lies about 1.50 eV lower.", "The gap of these bands, 1.03 eV, is well under HSE06's, 2.66, but HSE06 can overstate the gaps of such compounds, so either may be the nearer.", "The remaining notes are on the crystal's structure and ground state.", "The crystal lies 95 meV per atom above another structure of this formula, one from our own calculations in space group P4_2/mnm.", "The magnetic order is undecided, since the lowest states are too close to rank with confidence.", "The gap depends on the order: in r²SCAN+U and on the same k-points, another state, with opposed spins and no net moment, has a gap that is 0.11 eV wider."], "on_the_method": {"known_error": "We have no test on magnets or on bands as narrow as its electrons' and holes', whose masses depend strongly on the functional and the U, and whose real carriers often hop as small polarons."}}, "run_times": {"this_property": ["r²SCAN+U single point with band energies, 7 runs (36 atoms, 96 k-points, spin-polarised): from 24 s (bands at 1 k-point) to 3.2 min (bands at 320 k-points) on 16 vCPUs (AMD EPYC), summing to 12 min.", "BoltzTraP2, band interpolation and Boltzmann transport (36 atoms, 12 bands, 535 irreducible k-points): 22 s on 4 vCPUs (AMD EPYC).", "Together these used 3.3 vCPU-hours."]}}